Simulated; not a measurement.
{"formula": "KGeH", "space_group": "P2_1/m", "property": "lattice thermal conductivity", "of": {"temperature_K": 600}, "method": {"name": "the phonons' Boltzmann equation with three-phonon, four-phonon and isotope scattering, and wave-like tunnelling between branches, on forces from r²SCAN+rVV10", "program": "The DFT code, phono3py 4.13 and FourPhonon 1.3, with our own scripts for the force constants", "known_error": "In our tests near 300 K, some in PBEsol, crystals that were too anharmonic for this method or had imaginary modes came out at 0.3 to 4 times the measured value."}, "notes": ["The crystal is taken as perfectly ordered, and any mixing of its elements on one kind of site, as in a solid solution, would usually lower the conductivity, and greatly if their masses differ widely.", "Wavevectors q are in the reciprocal axes of the conventional cell."], "caution": "Some of these results are doubtful; see the notes after them.", "values": {"conductivity_W_per_m_K": null}, "structure": {"cell": {"a": 5.104, "b": 4.115, "c": 6.782, "beta": 110.92}, "sites": [["K", "2e", 0.1683, 0.25, 0.2984], ["Ge", "2e", 0.4209, 0.25, 0.8744], ["H", "2e", 0.1157, 0.25, 0.8923]], "relaxed_in": "r²SCAN+rVV10", "starting_structure": "a guess, made by putting other elements into another crystal's structure, and relaxing or resizing it with learned potentials"}, "ground_state": {"method": "r²SCAN+rVV10", "program": "dft", "energy_above_hull_meV_per_atom": 0, "magnetic_order": "none"}, "notes_on_the_results": {"notes": ["The conductivity isn't settled, since in displacements as large as thermal motion's at 600 K the cubic forces are 33.1% of the harmonic ones, and we trust force constants of the lattice at rest only up to 30%. The fitted force constants give no imaginary phonon.", "The calculation gives its phonons a mean width of 9.7% of their frequencies, which is too wide for the method, whose limit is 8%. That width may be the method's error, since the crystal has stiff bonds, with phonons up to 1805 cm⁻¹, and where such bonds swing, as in a molecular ion, this method can overstate four-phonon scattering. Without four-phonon scattering, whose calculated rates are unsure once they are so high, the mean width would be 4.8%. The solution itself came to 1.45 W/(m K), as a mean over directions. That and the figures below may be far off, and count as no values. In our tests, crystals that were too anharmonic mostly came out at 0.4 to 0.9 times their measured conductivities, but CuI at 4 times. The force constants were fitted to the forces in 244 randomly displaced supercells, with Born charges found by perturbation theory with r²SCAN.", "By direction, the solution came to 1.30 W/(m K) along a, 2.06 along b and 1.01 along c. Across weak bonds the value is the least sure: in three layered crystals, other random supercells moved it by 11 to 24%, and the ratio of the best direction to the worst by up to 37%.", "The heat capacity is 1.62 MJ/(m³ K). In displacements as large as classical thermal motion's, the cubic forces are 33% of the harmonic ones. The strongest bonds set that figure, which says little of a loosely held atom. Over all the modes, most of which carry little heat, the phonons' widths are on average 9.7% of their frequencies, and would be 4.8% without four-phonon scattering. Four-phonon collisions make 19% of the scattering of those that carry the heat.", "Half of the heat is carried by phonons below 44 cm⁻¹, and nine tenths below 102, in a spectrum that reaches 1805 and whose widest gap runs from 823 to 1728. Half is carried by free paths of over 9.1 nm, in modes that hold 1.8% of the heat capacity. Half is carried by phonons that are faster than 2.1 km/s, and half by those that live longer than 4.0 ps. These medians follow whichever modes still carry the heat, so more scattering can raise them. Those figures are of the mean over directions. In the worst one, half of the heat is carried by modes that hold 0.84% of the heat capacity, and the carriers' velocities have a median component that way of 1.3 km/s, and their lifetimes a median of 4.7 ps. In the best, those are 1.2%, 1.8 km/s and 3.6 ps.", "By frequency, in steps of 20 cm⁻¹ from zero, the shares of the heat are 12, 31, 27, 15, 5, 5 and 3%, with 2% above 140. By branch, counted from the lowest at each wavevector, the first 6 carry 32, 24, 30, 3, 2 and 2%, and the other 12 together 7%.", "These are the 8 modes with the largest shares of the heat on this mesh of 1,989 wavevectors, each with its number of equivalent wavevectors, its frequency, speed and lifetime, and their joint share: branch 3 at q = (0, 1/17, 0), ×2, 21 cm⁻¹, 4.3 km/s, 69 ps, 5.3%; branch 3 at q = (1/13, 0, 0), ×2, 18 cm⁻¹, 3.3 km/s, 37 ps, 1.9%; branch 3 at q = (0, 1/17, 1/9), ×4, 26 cm⁻¹, 3.5 km/s, 17 ps, 1.6%; branch 2 at q = (0, 0, 1/9), ×2, 13 cm⁻¹, 2.2 km/s, 55 ps, 1.3%; branch 1 at q = (1/13, 0, 0), ×2, 11 cm⁻¹, 2.2 km/s, 52 ps, 1.2%; branch 3 at q = (0, 2/17, 1/9), ×4, 43 cm⁻¹, 3.8 km/s, 13 ps, 1.2%; branch 3 at q = (0, 2/17, 0), ×2, 41 cm⁻¹, 3.9 km/s, 23 ps, 1.2%; branch 2 at q = (1/13, 1/17, 0), ×4, 14 cm⁻¹, 2.0 km/s, 33 ps, 1.0%. The modes nearest Γ also stand for the longer waves that the mesh misses, so their shares, and those of the lowest frequencies, depend on the mesh. The four-phonon rates are sampled at random, so the lifetime and share of a mode that is scattered mostly that way can be far off.", "It would be 24% higher without four-phonon scattering, 1% higher with one isotope of each element, and 1% lower by relaxation times, which treat every collision as resisting the flow. Tunnelling between modes gives 15% of it, or 0.21 W/(m K), which is left out of the shares of the heat above. Our own correction for the longest sound waves, which phono3py's mesh samples poorly, gives 8% of the conductivity. In grains of 100 nm, whose walls scatter every phonon, it is 1.22 W/(m K), or 84% as much. That includes 0.21 W/(m K) of tunnelling, which was calculated again with the walls' scattering added to the modes' widths. Of the heat in those grains, tunnelling aside, half is carried below 50 cm⁻¹ and nine tenths below 108, and the lowest three branches carry 84%. With tunnelling, the conductivity within such a grain is 1.13 W/(m K) along a, 1.70 along b and 0.85 along c. Tunnelling isn't calculated again for the mean values without four-phonon scattering and with one isotope of each element, but is held at 0.21 W/(m K).", "By the fitted force constants, the lowest optical mode at Γ is 102 cm⁻¹, moving the atoms mostly along b, with 95% of its kinetic energy on K; and the lowest mode of the waves that double the cell, at q = (0, 0, 1/2), is 24 cm⁻¹, moving the atoms mostly along b, with 70% of its kinetic energy on Ge and 30% on K. Under 40 cm⁻¹ the fit can be off by tens of cm⁻¹, and can hide a weak instability. A mode can be low because its atoms are heavy, so these shares needn't show which atom is held most loosely.", "At 600 K its phonons are strongly damped. Heat then also shifts their frequencies, which is left out, and can change the value by a third or more. The widths and the four-phonon share may be too high, and the conductivity too low, since the crystal has stiff bonds, with phonons up to 1805 cm⁻¹, and where such bonds swing, as in a molecular ion, this method can overstate four-phonon scattering. Hydrogen's zero-point motion is large, and its effect on the force constants is left out. In our test, r²SCAN gave LiH 1.5 times its measured conductivity, and NaH 3 times a pressed pellet's.", "A separate calculation of its harmonic spectrum, by frozen waves, found no imaginary mode at its own wavevectors.", "The remaining notes are on the crystal's structure and ground state.", "At its size, the gap in r²SCAN+rVV10 is typically 20 to 40% too narrow, by our tests, and can be under half the real one."]}, "run_times": {"this_property": ["Drawing of randomly displaced supercells: 1 s on 4 vCPUs (Intel Xeon).", "r²SCAN+rVV10 single point, 94 runs: from 4 s (24 atoms, 18 k-points) to 28 s (30 atoms, 36 k-points) on 16 vCPUs, summing to 16 min.", "r²SCAN+rVV10 single point, 154 runs: from 6 s (18 atoms, 18 k-points) to 31 s (30 atoms, 9 k-points) on 4 vCPUs, summing to 43 min.", "r²SCAN DFPT permittivity and Born charges with their ground state (6 atoms, 160 k-points, 480-point k-mesh for the density and further k-points of its own for the field's response): 1.7 min on 16 vCPUs (Intel Xeon).", "phono3py and FourPhonon, phonon Boltzmann transport with three-phonon scattering and randomly sampled four-phonon processes, after a fit of force constants to given forces (6 atoms, 1,989 three-phonon q-points): 3.9 min on 16 vCPUs (Intel Xeon).", "Together these used 8.7 vCPU-hours."]}}